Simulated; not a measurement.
{"series": "Pb on Ba's site in different crystals", "what_changes": "the host, in order of its band gap", "about": "These values are gathered from the members' own records, and the series may have further members that aren't given here. A pair of members is compared in the methods that have both. The methods disagree on it if two put it in opposite orders, each by more than any stated margin, and it's otherwise too close to tell if one is within that margin. Signs are counted likewise. A percentage is null where the mean size is within the margin. Agreement between methods doesn't show that they're right.", "quantities": [{"quantity": "formation energy from the elements at 0 K, with the Fermi level in mid-gap, in eV", "methods_and_checks": ["The guest comes from its element at 0 K, and any atom that it replaces returns to its own, so no compound limits their chemical potentials. The Fermi level is in the middle of HSE06's gap, and each method has its own lowest charge there. The elements have r²SCAN's structures and magnetic orders in each method, but for weak moments and moves worth under 0.05 eV, and any change that r²SCAN found in a larger supercell is added in each. Unless it's noted otherwise, the r²SCAN and rev-vdW-DF2 values are VASP's, shifted by our DFT code's difference from it on single points in r²SCAN. The HSE06 value comes from the same code and supercells as its levels, with no dispersion forces. The rev-vdW-DF2 value comes from single points in VASP on r²SCAN's structures and spins, at each charge within 0.5 eV of the lowest in r²SCAN. HSE06's and rev-vdW-DF2's formation energies haven't been checked against measurements."], "members": [{"member": "BaTiO3 (P4mm)", "note": "The host is probably unstable at 0 K.", "r²SCAN": 4.34, "HSE06": 4.32, "rev-vdW-DF2": 4.28}, {"member": "BaTiO3 (R3m)", "r²SCAN": 4.41, "HSE06": 4.43, "rev-vdW-DF2": 4.34}], "agreement": {"margin": 0.1, "all methods": {"on_each_member's_sign": {"agree": 2, "disagree": 0}, "on_each_pair's_order": {"agree": 0, "disagree": 0, "too_close_to_tell": 1}}, "HSE06 against r²SCAN": {"on_each_member's_sign": {"agree": 2, "disagree": 0}, "on_each_pair's_order": {"agree": 0, "disagree": 0, "too_close_to_tell": 1}, "mean_difference": 0.0, "mean_absolute_difference_as_percent_of_the_mean_size": 0.5, "mean_absolute_difference_in_changes_between_members_as_percent_of_their_mean_size": null}, "rev-vdW-DF2 against r²SCAN": {"on_each_member's_sign": {"agree": 2, "disagree": 0}, "on_each_pair's_order": {"agree": 0, "disagree": 0, "too_close_to_tell": 1}, "mean_difference": -0.065, "mean_absolute_difference_as_percent_of_the_mean_size": 1.5, "mean_absolute_difference_in_changes_between_members_as_percent_of_their_mean_size": null}}}]}